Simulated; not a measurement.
{"step": "Zn–O + H₂O → Zn–OH + H–O", "site": "one of the stack's own Zn–O bonds", "place": "0.2 Å into the amorphous Al₂O₃ from interface 1, amorphous InGaZn₄O₇ under amorphous Al₂O₃", "stack": "amorphous Al₂O₃ on amorphous InGaZn₄O₇", "series": ["the reactions of one bond (at Zn24–O247, one of the stack's own Zn–O bonds) in a stack of amorphous Al₂O₃ on amorphous InGaZn₄O₇, by the reagent", "the step X–Y + H₂O → X–OH + H–Y (X and Y are the bond's own atoms), at the bonds of one interface in a stack of amorphous Al₂O₃ on amorphous InGaZn₄O₇, at interface 1, amorphous InGaZn₄O₇ under amorphous Al₂O₃"], "model": "The clean cell has 273 atoms and is 11.0 × 11.0 Å in the plane. It repeats 14 Å of amorphous InGaZn₄O₇ and 11 Å of amorphous Al₂O₃, with no vacuum. The periodic stack has 14 Å of amorphous InGaZn₄O₇ and 11 Å of amorphous Al₂O₃, with two abrupt interfaces and no hydrogen. Both glasses were melted and quenched together, with walls to keep their cations from mixing, on the learned potential NEP89, and then annealed on the learned potential PET-MAD, while a restraint kept the layers from polarising along the normal. This one was chosen from 10 that r²SCAN relaxed, by their energies, gaps, built-in fields and odd coordinations. r²SCAN aged it by keeping whichever of 490 local disturbances lowered it, and relaxed its atoms and its period at a fixed area. The disorder of so small a cell leaves a built-in field of about 0.6 V/nm in the amorphous Al₂O₃, in r²SCAN. It is one model of many possible local structures.", "method": "Plane-wave PAW DFT in our DFT code, with waves that fade out about a cutoff of 510 eV and end at 561, the one k-point (¼, ¼, ¼) and 0.01 eV of Gaussian smearing. A model of springs sketched routes for this step, with its possible partners and the sides from which they meet. A learned potential followed those, and proposed 3 routes. The meta-GGA r²SCAN took a single point at each one's top, and relaxed the ends of each, with all atoms free in a fixed lattice. It ran a climbing-image nudged elastic band of five inner images on 2 of them, and the one with about the lowest top is given, with a preference for the named bonds and for low ends. The screened hybrid HSE06 then relaxed that route's ends and band again. The values in the double range-separated hybrid HISS are single points on HSE06's structures. The values in r²SCAN+rVV10 and the GGA RPBE are single points on r²SCAN's structures. The periodic images of each stage's fitted dipole are removed by this study's own model of layered dielectrics. Every functional's start, top and end were solved with a search for lower electronic states. This is one step at one site of one model, and another mechanism can be lower. The energies have no vibrations, tunnelling or temperature.", "known_errors": "Against 10 measured activation energies of H₂'s reaction with dangling bonds and of the H's loss, with zero-point terms, HSE06 was 0.35 eV off on average (16% of their size). That missed our marks, but beat predicting no change between like cases. The others' mean misses were: HISS 0.36 eV (17%), r²SCAN 0.39 eV (18%). At the Si and Ge of a channel, its barriers counted from H₂ in the gas were on average 0.33 eV too low (21%), and its energies to free an H atom 0.48 eV too high (18%). Some of the measured barriers count from H₂ dissolved in the oxide, which could move that first error by 0.1 eV (6%) either way. Those are all in Si, SiGe, SiC or SiO₂, and no other material's, passivant's or step's energy was checked. In 162 cases drawn at random, a wider search from another seed found a top over 0.1 eV lower in r²SCAN for 11, by up to 1.05 eV (65% of its barrier). In 124 cases, VASP's r²SCAN barrier on the same structures differed by 0.01 eV on average (0.9%).", "conventions": "The reaction energy is the end's less the start's. Each is this route's own local minimum, with the reactants or the products side by side, and their lowest form can lie well under it. Atoms keep their numbers in the clean stack, but for added ones and the site's own H, which follow those, and z runs across the layers. Each near atom is given in one periodic image, so a bond may cross the cell's edge. An IAO charge is an atom's charge in our DFT code's intrinsic atomic orbitals.", "bonds_in_HSE06": {"broken": ["Zn24–O247", "Al185–O274", "O274–H276"], "formed": ["Ga9–O274", "Zn24–O274", "O87–Al192", "Al157–O274", "Al188–O247", "O247–H276"]}, "barrier_eV": {"HSE06": 1.45, "HISS": 1.4, "r²SCAN": 1.39, "r²SCAN+rVV10": 1.39, "RPBE": 1.5}, "reverse_barrier_eV": {"HSE06": 1.29, "HISS": 1.26, "r²SCAN": 1.28, "r²SCAN+rVV10": 1.29, "RPBE": 1.37}, "reaction_energy_eV": {"HSE06": 0.16, "HISS": 0.14, "r²SCAN": 0.11, "r²SCAN+rVV10": 0.1, "RPBE": 0.14}, "eV over the neutral site alone and H₂O in the gas": {"start": {"HSE06": 0.69, "HISS": 0.67, "r²SCAN": 0.39, "r²SCAN+rVV10": 0.11, "RPBE": 1.34}, "top": {"HSE06": 2.15, "HISS": 2.07, "r²SCAN": 1.78, "r²SCAN+rVV10": 1.5, "RPBE": 2.85}, "end": {"HSE06": 0.86, "HISS": 0.81, "r²SCAN": 0.5, "r²SCAN+rVV10": 0.21, "RPBE": 1.48}}, "agreement_of_the_functionals": {"spread_of_the_barrier": "0.11 eV, or 8% of HSE06's barrier", "all_give_the_reaction_energy_one_sign": true}, "paths": {"HSE06": {"distance_along_it_angstrom": [0.0, 1.07, 2.06, 3.16, 4.37, 5.56, 6.8], "uncorrected_energy_eV": [0.0, 0.35, 0.79, 1.46, 1.26, 0.61, 0.17], "lengths_angstrom": {"Ga9–O274": [3.43, 3.05, 2.86, 2.85, 2.53, 2.42, 2.12], "Zn24–O247": [2.13, 2.12, 2.46, 2.79, 3.28, 3.54, 3.72], "Zn24–O274": [3.1, 2.93, 2.83, 2.72, 2.44, 2.39, 2.07], "O87–Al192": [2.48, 2.45, 2.34, 2.33, 2.26, 2.22, 2.17], "Al157–O274": [3.16, 3.15, 3.11, 3.21, 2.94, 1.92, 1.84], "Al185–O274": [1.96, 2.66, 2.97, 2.93, 3.0, 3.32, 3.43], "Al188–O247": [3.73, 3.6, 3.33, 3.04, 2.54, 2.04, 1.92], "O247–H276": [1.5, 1.46, 1.2, 0.98, 0.98, 0.98, 0.98], "O274–H276": [1.01, 1.0, 1.15, 2.02, 2.66, 2.44, 2.54]}}, "r²SCAN": {"distance_along_it_angstrom": [0.0, 1.06, 1.98, 3.1, 4.29, 5.53, 6.69], "uncorrected_energy_eV": [0.0, 0.32, 0.68, 1.4, 1.18, 0.51, 0.11], "lengths_angstrom": {"Ga9–O274": [3.42, 3.04, 2.88, 2.85, 2.55, 2.42, 2.13], "Zn24–O247": [2.12, 2.12, 2.41, 2.76, 3.25, 3.52, 3.72], "Zn24–O274": [3.08, 2.92, 2.82, 2.69, 2.44, 2.34, 2.07], "O87–Al192": [2.45, 2.4, 2.3, 2.29, 2.23, 2.19, 2.15], "Al157–O274": [3.17, 3.16, 3.11, 3.21, 2.95, 1.91, 1.85], "Al185–O274": [1.98, 2.69, 2.98, 2.94, 3.01, 3.33, 3.43], "Al188–O247": [3.72, 3.59, 3.34, 3.03, 2.55, 2.03, 1.92], "O247–H276": [1.49, 1.46, 1.25, 0.98, 0.99, 0.98, 0.98], "O274–H276": [1.02, 1.01, 1.12, 2.01, 2.66, 2.46, 2.55]}}}, "hydrogen's_vibrations_in_r²SCAN": {"moving_atoms_with_all_others_held": ["H276"], "harmonic_modes_per_cm": {"start": [1083, 1353, 2569], "top": ["309i", 1342, 3307], "end": [868, 1039, 3359]}, "zero_point_energy_to_add_eV": {"barrier": {"H": -0.022, "D": -0.016}, "reverse_barrier": {"H": -0.038, "D": -0.027}, "reaction_energy": {"H": 0.016, "D": 0.011}}}, "rates": {"about": "Estimates as (kT/h) exp(−barrier/kT), with any zero-point term above, and with no entropy or tunnelling. They are for atoms that already lie as at that end, so the supply of a reactant isn't in them. A barrier under 0.15 eV has none, nor has a path with no top between its ends, or an end that is held or that lies over a dip. The isotope ratio is from the harmonic partition functions of the modes above. An error of 0.1 eV is a factor of 18 at 125 °C, and of 6 at 400 °C.", "forward at 125 °C": {"log10_per_second": {"HSE06": -5.2, "HISS": -4.5, "r²SCAN": -4.4, "r²SCAN+rVV10": -4.4, "RPBE": -5.8}, "spread_in_decades": 1.4, "rate_over_that_with_D_for_every_moving_H": 1.3}, "forward at 400 °C": {"log10_per_second": {"HSE06": 2.5, "HISS": 2.8, "r²SCAN": 2.9, "r²SCAN+rVV10": 2.9, "RPBE": 2.1}, "spread_in_decades": 0.8, "rate_over_that_with_D_for_every_moving_H": 1.3}, "reverse at 125 °C": {"log10_per_second": {"HSE06": -2.9, "HISS": -2.5, "r²SCAN": -2.8, "r²SCAN+rVV10": -2.9, "RPBE": -3.9}, "spread_in_decades": 1.4, "rate_over_that_with_D_for_every_moving_H": 1.5}, "reverse at 400 °C": {"log10_per_second": {"HSE06": 3.8, "HISS": 4.0, "r²SCAN": 3.8, "r²SCAN+rVV10": 3.8, "RPBE": 3.2}, "spread_in_decades": 0.8, "rate_over_that_with_D_for_every_moving_H": 1.5}}, "electrons_in_HSE06": {"gap of amorphous InGaZn₄O₇, eV": 2.47, "start": {"iao_charges": {"O274": -0.69, "H275": 0.36, "H276": 0.37, "Zn24": 1.55, "O247": -0.93}}, "top": {"iao_charges": {"O274": -0.94, "H275": 0.35, "H276": 0.38, "Zn24": 1.55, "O247": -0.78}}, "end": {"iao_charges": {"O274": -0.82, "H275": 0.38, "H276": 0.38, "Zn24": 1.55, "O247": -0.74}}}, "ends_in_HSE06": {"start": [{"atom": "O274", "bonds_angstrom": {"H275": 0.998, "H276": 1.01, "Al185": 1.96}, "bond_angles_degrees": [108.1, 116.8, 125.6]}, {"atom": "H275", "bonds_angstrom": {"O274": 0.998}}, {"atom": "H276", "bonds_angstrom": {"O274": 1.01}}, {"atom": "Zn24", "bonds_angstrom": {"O203": 1.925, "O255": 2.048, "O247": 2.129, "O237": 2.148, "O273": 2.179, "O104": 2.216}}, {"atom": "O247", "bonds_angstrom": {"Al157": 1.721, "Ga9": 1.836, "Zn24": 2.129}, "bond_angles_degrees": [85.7, 126.7, 144.8]}], "end": [{"atom": "O274", "bonds_angstrom": {"H275": 0.96, "Al157": 1.842, "Zn24": 2.069, "Ga9": 2.124}, "bond_angles_degrees": [82.2, 98.0, 109.9, 113.8, 124.4, 125.6]}, {"atom": "H275", "bonds_angstrom": {"O274": 0.96}}, {"atom": "H276", "bonds_angstrom": {"O247": 0.975}}, {"atom": "Zn24", "bonds_angstrom": {"O203": 1.967, "O255": 2.009, "O274": 2.069, "O237": 2.175, "O273": 2.176, "O104": 2.272}}, {"atom": "O247", "bonds_angstrom": {"H276": 0.975, "Al188": 1.917, "Ga9": 1.968, "Al157": 2.096}, "bond_angles_degrees": [85.1, 95.6, 98.1, 100.5, 106.1, 156.6]}]}, "near_atoms_in_HSE06_angstrom": {"start": {"H276": [1.72, 0.04, -0.15], "O247": [0.7, 0.79, 0.66], "O258": [-0.72, 0.07, -1.57], "O274": [2.42, -0.39, -0.73], "Ga9": [-0.36, 1.61, -0.59], "Al157": [0.73, -0.37, 1.94], "H275": [2.1, -1.3, -0.98], "Zn63": [0.14, -1.48, -2.37], "O94": [1.55, -1.82, 1.28], "O265": [-0.92, -0.91, 2.3], "Zn48": [0.3, -2.82, 0.07], "O142": [-1.23, -2.69, -1.07], "O237": [1.17, 2.3, -1.55], "Zn24": [2.0, 2.46, 0.42], "O77": [-2.09, 2.25, -0.8], "O104": [-0.03, 3.32, 0.7], "Al188": [-2.51, -0.17, 2.3], "Zn62": [-2.89, -1.75, -0.69], "O96": [1.54, -2.56, -1.58], "O114": [-3.39, -0.71, 0.91], "O137": [1.27, 0.25, 3.4], "O115": [-2.8, 1.54, 2.07], "O203": [3.6, 1.4, 0.52], "In15": [2.61, 1.31, -2.73], "O202": [1.65, -0.43, -3.46], "Al163": [3.23, -2.44, 1.28], "O273": [1.92, 2.93, 2.55], "O87": [-1.56, -3.49, 2.08], "Al185": [4.28, 0.12, -0.39], "O197": [4.32, 0.13, -2.18], "O116": [4.58, -1.36, 0.64], "In22": [3.36, -1.69, -3.2], "Al192": [0.62, -4.65, 2.37], "O255": [3.18, 4.12, 0.53], "Zn34": [4.79, 2.9, 0.35]}, "top, those over 0.1 Å from the start": {"H276": [0.0, 0.0, 0.0], "O247": [-0.01, 0.64, 0.74], "O258": [-0.83, 0.25, -1.6], "O274": [1.75, 0.08, -1.0], "Ga9": [-0.44, 1.87, -0.66], "H275": [2.18, -0.51, -0.39], "Zn63": [0.5, -1.0, -2.22], "O94": [1.62, -1.69, 1.15], "O265": [-0.94, -1.02, 2.4], "Zn48": [0.43, -2.79, -0.09], "O142": [-1.26, -2.72, -0.94], "O237": [1.13, 2.48, -1.56], "Zn24": [2.05, 2.46, 0.27], "O77": [-2.18, 2.44, -0.81], "O96": [1.6, -2.53, -1.7], "In15": [2.6, 1.29, -2.61], "O202": [1.72, -0.36, -3.65], "O87": [-1.54, -3.63, 2.18], "Al185": [4.59, 0.22, -0.34], "O197": [4.23, 0.01, -2.04], "In22": [3.33, -1.71, -3.07]}, "end, those over 0.1 Å from the start": {"H276": [-1.2, -0.1, 0.12], "O247": [-1.05, 0.55, 0.83], "O258": [-0.72, 0.18, -1.65], "O274": [1.23, 0.58, 0.27], "Al157": [0.61, -0.37, 1.72], "H275": [1.93, 0.14, -0.22], "Zn63": [0.19, -1.37, -2.37], "O94": [1.57, -1.81, 1.17], "O265": [-0.88, -1.12, 2.4], "Zn48": [0.4, -2.82, -0.05], "Zn24": [2.11, 2.45, 0.38], "O77": [-2.13, 2.38, -0.89], "O104": [-0.02, 3.19, 0.67], "Al188": [-2.32, -0.07, 2.14], "Zn62": [-2.96, -1.83, -0.72], "O96": [1.58, -2.51, -1.68], "O137": [1.21, 0.37, 3.11], "O115": [-3.08, 1.56, 2.09], "O203": [3.74, 1.38, 0.63], "In15": [2.56, 1.38, -2.78], "O87": [-1.45, -3.69, 2.14], "Al185": [4.6, 0.22, -0.27], "O197": [3.75, -0.02, -1.77], "In22": [3.27, -1.7, -3.01], "Al192": [0.49, -4.66, 2.29]}}, "other_routes_in_r²SCAN": ["Its top lies 0.36 eV under the given one's, and in it O203–H276 also breaks and O274–H276 doesn't change as named."], "run_times": ["r²SCAN relaxation in our DFT code (273 atoms): 41 s on 16 vCPUs (AMD EPYC).", "r²SCAN single point with a search for lower states in our DFT code, 4 runs (273 to 276 atoms): 156 to 200 s each on 16 vCPUs (AMD EPYC).", "sketches of the reaction's routes from a model of springs: 4 s on 2 vCPUs (AMD EPYC).", "searches for saddles and their ends with a learned potential, and not DFT (276 atoms): 48 s on one shared H100.", "r²SCAN single point in our DFT code, 3 runs (276 atoms): 67 to 72 s each on 16 vCPUs (AMD EPYC).", "r²SCAN relaxation of a reaction's end in our DFT code, 6 runs (276 atoms): 128 to 279 s each on 16 vCPUs (AMD EPYC).", "r²SCAN elastic band in our DFT code, 2 runs (276 atoms): 1,048 to 1,110 s each on 16 vCPUs (AMD EPYC).", "HSE06 relaxation in our DFT code (273 atoms): 400 s on 16 vCPUs (AMD EPYC).", "HSE06 single point with a search for lower states in our DFT code (273 atoms): 607 s on 32 vCPUs (AMD EPYC).", "HSE06 relaxation of a reaction's end in our DFT code, 2 runs (276 atoms): 19 to 23 s each on one H200.", "HSE06 elastic band in our DFT code (276 atoms): 111 s on one H200.", "HSE06 single point with a search for lower states in our DFT code, 3 runs (276 atoms): 38 to 43 s each on one H200.", "HISS single point with a search for lower states in our DFT code, 3 runs (276 atoms): 65 to 73 s each on one H200.", "HISS single point with a search for lower states in our DFT code (273 atoms): 625 s on 32 vCPUs (AMD EPYC).", "RPBE single point with a search for lower states in our DFT code, 4 runs (273 to 276 atoms): 134 to 175 s each on 16 vCPUs (AMD EPYC).", "r²SCAN+rVV10 single point with a search for lower states in our DFT code, 4 runs (273 to 276 atoms): 135 to 286 s each on 16 vCPUs (AMD EPYC).", "r²SCAN displacements of hydrogen in our DFT code, 3 runs (276 atoms): 263 to 366 s each on 16 vCPUs (AMD EPYC)."]}